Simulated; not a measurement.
{"reaction": "MoCl5Br → MoCl5 + Br", "what": "Loss of Br from bromopentachloromolybdenum as a radical, in the gas", "about": "Each species is calculated as one uncharged molecule in vacuum, in its lowest form found, whatever its form in a real solid, liquid or vapour. Molecules are chosen to fill series, and some have never been made.", "series": ["Loss of X from MoCl5X as a radical, in the gas", "Loss of Br from MoBrZ5 as a radical, in the gas"], "method": {"program": "The DFT code, in Gaussian basis sets, with all electrons and scalar relativity (X2C).", "structures": "Shapes, conformers and spins were searched with the learned potential OrbMol-v2. The lowest few of each spin were then relaxed in PBE0-D3(BJ), which also gave the harmonic vibrations. That used x2c-TZVPPall on C and H, and the energies' basis on other atoms.", "energies": "Single points on those structures, each with a search for lower electronic states, in x2c-TZVPPall (quadruple zeta from K on) with added diffuse functions, and with no counterpoise correction. Open shells are unrestricted, and so is a singlet where that lowers it. Each species has the spin that is lowest in ωB97M-V, which is the main method. ωB97M(2) is a double hybrid. Its second-order term can fail badly for a partly filled d shell, above all in the first row.", "CCSD(T)": "On restricted Hartree–Fock orbitals, in x2c-TZVPPall, plus MP2's change on going to x2c-QZVPPall with added diffuse functions. Hf to Hg instead have cc-pwCVTZ-PP and cc-pwCVQZ-PP, with core potentials. The valence is correlated, with any shells just under it, and the rest is frozen. It isn't extrapolated to a complete basis.", "thermal_terms": "An ideal gas at 1 bar, of rigid rotors with PBE0-D3(BJ)'s unscaled harmonic vibrations. The entropy of modes under about 100 cm⁻¹ is damped by Grimme's formula. Only one conformer counts, so entropies and free energies of floppy molecules are rough. All the methods share these terms, and the spin–orbit shift.", "charges_and_bond_orders": "Intrinsic charges and spin populations come from the DFT code's own form of intrinsic atomic orbitals, and bond orders are Wiberg–Mayer indices in similar orbitals.", "spin_orbit_coupling": "Its shift is that of self-consistent two-component PBE0, in a triple-zeta basis with spin–orbit core potentials on heavy atoms. A light degenerate radical has its first-order lowering instead, and a free F, Cl or Br atom has its hydride's shift plus that lowering (an atom's from the DFT code's built-in PBE atom)."}, "check_against_measurements": "On 30 measured transition metals' bond enthalpies (nearly all to F, Cl or methyl, and none of them to Zr or Hf), ωB97M-V is off by a mean of 18 kJ/mol (4.8%), and passes the marks that were set beforehand. Its changes between like molecules are 23% off, and 47 of the 49 clear ones have the right sign. The other methods' mean errors are PBE0-D3(BJ) 3.7%, r²SCAN-D4 6.2%, ωB97M(2) 5.3%, CCSD(T) 3.8% on 25. CCSD(T)'s leaves out 1 case with a free Cu atom or opposed spins, withheld by a rule made after this check showed that such values can be far off.", "check_of_the_search": "Of 139 random reactions that were searched again, with 2.5 times the effort and other random starts, 0 of 263 species and 2 of 32 saddles came out over 4 kJ/mol lower. The largest fall in a barrier was 41 kJ/mol (13%). The reaction enthalpies moved by a mean of 0.1 kJ/mol (0.04%). That leaves out 1 whose repeat hadn't ended.", "doubts": ["Some of these results are doubtful; see the notes after them."], "products_less_reactants": {"enthalpy_at_298_K_kJ_per_mol": {"ωB97M-V": 17.5, "PBE0-D3(BJ)": 68.2, "r²SCAN-D4": 106.5, "ωB97M(2)": 71.6, "CCSD(T)": 56.7}, "agreement": "The 5 values agree on its sign. They span 89 kJ/mol, or 507% of ωB97M-V's.", "its_parts_kJ_per_mol": {"ωB97M-V electronic energy": 35.0, "spin–orbit shift": -16.6, "PBE0-D3(BJ) zero-point energy": -2.2, "heating to 298 K": 1.3}, "PBE0-D3(BJ)_entropy_at_298_K_J_per_mol_K": 139, "ωB97M-V_Gibbs_energy_at_1_bar_kJ_per_mol": {"298 K": -24, "500 K": -53, "700 K": -82}, "D3(BJ)_dispersion's_part_of_PBE0's_value_kJ_per_mol": 14.6}, "the_broken_bond_in_PBE0-D3(BJ)": {"ligand": "Br", "distances_Å": {"Mo–Br": 2.432}, "bond_order": 0.99, "relaxed_force_constant_N_per_m": 166, "ligand's_intrinsic_charge_e": -0.15, "ligand's_Bader_charge_e": -0.3, "electronic_energy_to_part_the_unrelaxed_fragments_kJ_per_mol": 185, "their_relaxation_afterwards_kJ_per_mol": {"the rest": -98, "the ligand": 0}}, "ceilings_on_the_rate": {"method": "A rough ceiling, as no path was searched: the equilibrium constant, times the rate at which the two products would rejoin if every collision of hard spheres 5 Å across did so, and at most kT/h. A barrier to rejoining, a change of spin or the need to line up makes the real rate lower, perhaps by powers of ten. It's the forward rate alone, in the high-pressure limit, so a small molecule at a reactor's pressure can be far slower, and a surface far faster. The rates aren't checked against measurements, and an error of 10 kJ/mol changes one 8-fold at 300 °C. The methods share their entropies, whose error can be tenfold too, and isn't in the spread.", "200 °C": {"log10_of_the_rate_per_s": {"ωB97M-V": 13.0, "PBE0-D3(BJ)": 9.5, "r²SCAN-D4": 5.3, "ωB97M(2)": 9.1, "CCSD(T)": 10.8}, "spread_across_methods_in_powers_of_ten": 7.7, "at the cap that kT/h sets": ["ωB97M-V"]}, "300 °C": {"log10_of_the_rate_per_s": {"ωB97M-V": 13.1, "PBE0-D3(BJ)": 10.8, "r²SCAN-D4": 7.3, "ωB97M(2)": 10.5, "CCSD(T)": 11.8}, "spread_across_methods_in_powers_of_ten": 5.8, "at the cap that kT/h sets": ["ωB97M-V"]}, "400 °C": {"log10_of_the_rate_per_s": {"ωB97M-V": 13.1, "PBE0-D3(BJ)": 11.7, "r²SCAN-D4": 8.7, "ωB97M(2)": 11.4, "CCSD(T)": 12.6}, "spread_across_methods_in_powers_of_ten": 4.4, "at the cap that kT/h sets": ["ωB97M-V"]}}, "species": [{"species": "MoCl5Br", "name": "bromopentachloromolybdenum", "formula": "BrCl5Mo", "spin": "singlet", "starts_relaxed": {"by the learned potential": 16, "by DFT, until clearly higher": 3}, "in_PBE0-D3(BJ)": {"bonds_to_the_centre": [{"ligand": "Cl", "count": 5, "distances_Å": {"Mo–Cl": 2.28}, "bond_order": 0.93, "relaxed_force_constant_N_per_m": 198, "ligand's_intrinsic_charge_e": -0.22}, {"ligand": "Br", "count": 1, "distances_Å": {"Mo–Br": 2.432}, "bond_order": 0.99, "relaxed_force_constant_N_per_m": 166, "ligand's_intrinsic_charge_e": -0.15}], "angles_degrees": {"Br–Mo–Cl": [90, 180], "Cl–Mo–Cl": [90, 180]}, "centre's_charge_e": {"intrinsic": 1.23, "Bader": 2.28}, "dipole_moment_D": 0.44, "highest_filled_level_eV": -8.78, "orbital_gap_eV": 3.01, "zero_point_energy_kJ_per_mol": 19.9, "entropy_at_298_K_J_per_mol_K": 437, "strongest_harmonic_infrared_bands_[cm⁻¹,km/mol]": [[163, 47], [191, 11], [235, 37], [350, 107], [391, 511]], "atoms_Å": "Mo 0.000 0.000 0.000; Cl -0.585 -0.150 2.199; Cl 0.586 0.130 -2.200; Cl 0.334 -2.257 -0.054; Cl 2.179 0.298 0.598; Cl -2.177 -0.317 -0.600; Br -0.355 2.406 0.059"}}, {"species": "MoCl5", "name": "molybdenum pentachloride", "formula": "Cl5Mo", "spin": "doublet", "⟨S²⟩_in_ωB97M-V": 0.757, "starts_relaxed": {"by the learned potential": 16, "by DFT, until clearly higher": 6}, "in_PBE0-D3(BJ)": {"bonds_to_the_centre": [{"ligand": "Cl", "count": 2, "distances_Å": {"Mo–Cl": 2.229}, "bond_order": 1.02, "relaxed_force_constant_N_per_m": 234, "ligand's_intrinsic_charge_e": -0.21}, {"ligand": "Cl", "count": 2, "distances_Å": {"Mo–Cl": 2.291}, "bond_order": 0.89, "relaxed_force_constant_N_per_m": 210, "ligand's_intrinsic_charge_e": -0.31}, {"ligand": "Cl", "count": 1, "distances_Å": {"Mo–Cl": 2.205}, "bond_order": 1.07, "relaxed_force_constant_N_per_m": 226, "ligand's_intrinsic_charge_e": -0.17}], "angles_degrees": {"Cl–Mo–Cl": [89, 93, 119, 121, 174]}, "centre's_charge_e": {"intrinsic": 1.2, "Bader": 2.09}, "centre's_intrinsic_spin_population": 0.89, "dipole_moment_D": 0.82, "highest_filled_level_eV": -7.73, "orbital_gap_eV": 2.44, "zero_point_energy_kJ_per_mol": 17.7, "entropy_at_298_K_J_per_mol_K": 401, "strongest_harmonic_infrared_bands_[cm⁻¹,km/mol]": [[151, 13], [180, 4], [396, 198], [429, 148], [452, 115]], "atoms_Å": "Mo 0.000 0.000 0.000; Cl -1.721 0.029 -1.417; Cl -1.262 -1.284 1.418; Cl 0.102 1.559 1.590; Cl 1.571 -1.539 -0.168; Cl 1.106 1.438 -1.401"}}, {"species": "Br", "name": "bromine atom", "formula": "Br", "smiles": "[Br]", "spin": "doublet", "⟨S²⟩_in_ωB97M-V": 0.752}], "notes_on_the_results": {"doubts": ["ωB97M-V's reaction energy is 39 kJ/mol below CCSD(T)'s 74 (both electronic), so the main value is unsure."]}, "run_times": ["search over shapes, conformers and spins, with the learned potential OrbMol-v2, 2 runs (6 to 7 atoms): 19 to 22 s each on 4 vCPUs (AMD EPYC).", "PBE0-D3(BJ) relaxations and vibrations, in the DFT code (7 atoms): 352 s on 8 vCPUs (AMD EPYC).", "single points in four functionals, with PBE0's charges and bond orders, in the DFT code (7 atoms): 181 s on 8 vCPUs (AMD EPYC).", "PBE0-D3(BJ) relaxations and vibrations, in the DFT code, 2 runs (1 to 6 atoms): 7 to 1,957 s each on 4 vCPUs (AMD EPYC, Intel Xeon).", "single points in four functionals, with PBE0's charges and bond orders, in the DFT code, 2 runs (1 to 6 atoms): 12 to 144 s each on 4 vCPUs (AMD EPYC, Intel Xeon).", "PBE0 single points without and with spin–orbit coupling, in the DFT code, 3 runs (2 to 7 atoms): 3 to 94 s each on 4 vCPUs (AMD EPYC).", "CCSD(T) in a triple-zeta basis, and MP2 in a quadruple-zeta one, in the DFT code, 2 runs (6 to 7 atoms): 119 to 484 s each on 16 vCPUs (AMD EPYC).", "CCSD(T) in a triple-zeta basis, and MP2 in a quadruple-zeta one, in the DFT code (1 atoms): 4 s on 4 vCPUs (AMD EPYC).", "PBE0-D3(BJ) single points of the two unrelaxed fragments, in the DFT code (6 atoms): 21 s on 4 vCPUs (AMD EPYC)."]}